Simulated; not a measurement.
{"formula": "Pb4Zr3TiO12", "space_group": "P1", "property": "point defect", "of": {"defect": "O vacancy", "site": ["O", "1a", 0.5038, 0.9061, 0.0148]}, "method": {"name": "DD-RSH-CAM supercell at one k-point, with the atoms held where r²SCAN left them after a search in PBEsol, and corrected for its size", "program": "VASP 6.6.1, with our DFT code for the band gap and the permittivities, and pydefect 0.10.1 for the correction", "known_error": "Seven anion vacancies' levels were 0.2 eV from measured ones on average."}, "notes": ["The remaining notes are on the crystal's structure and ground state.", "In a wide-gap oxide of Ti, V, Nb, Ta, Mo or W, the gap in r²SCAN is typically 0 to 15% below the measured edge of absorption, by our tests.", "With spin–orbit coupling a gap in r²SCAN is usually too narrow, so it needn't be nearer the real one than the gap without."], "caution": "Some of these results are doubtful; see the notes after them.", "structure": {"cell": {"a": 5.81, "b": 5.876, "c": 10.075, "alpha": 73.4, "beta": 90.15, "gamma": 60.12}, "sites": [["Pb", "1a", 0, 0, 0], ["Pb", "1a", 0.2376, 0.5019, 0.7444], ["Pb", "1a", 0.4798, 0.0087, 0.476], ["Pb", "1a", 0.7277, 0.5178, 0.2364], ["Zr", "1a", 0.1369, 0.6946, 0.3721], ["Zr", "1a", 0.6442, 0.6903, 0.8777], ["Zr", "1a", 0.892, 0.1885, 0.6255], ["Ti", "1a", 0.3901, 0.1994, 0.1219], ["O", "1a", 0.0122, 0.8871, 0.5159], ["O", "1a", 0.0321, 0.3847, 0.0228], ["O", "1a", 0.0361, 0.3901, 0.4848], ["O", "1a", 0.2971, 0.8864, 0.7402], ["O", "1a", 0.3059, 0.9024, 0.2602], ["O", "1a", 0.3111, 0.3876, 0.2541], ["O", "1a", 0.5038, 0.9061, 0.0148], ["O", "1a", 0.5144, 0.39, 0.5116], ["O", "1a", 0.5263, 0.3901, -0.0004], ["O", "1a", 0.7748, 0.9036, 0.2382], ["O", "1a", 0.8227, 0.8853, 0.7706], ["O", "1a", 0.82, 0.3858, 0.7708]], "relaxed_in": "r²SCAN", "starting_structure": "a calculated one from the Materials Project"}, "values": {"host_band_gap_eV": 4.45, "stable_charges": [2, 0], "further_charges_may_be_stable": true, "transition_levels": [{"charges": "+2/0", "above_valence_band_eV": 3.21, "below_conduction_band_eV": 1.24}]}, "ground_state": {"method": "r²SCAN", "program": "our DFT code", "energy_above_hull_meV_per_atom": 35, "magnetic_order": "none"}, "notes_on_the_results": {"notes": ["Charges from +2 to 0 were calculated, in a supercell of 60 atoms whose images lie 10.1 Å apart. There, at one mean-value k-point, away from Γ, VASP relaxed eight defect structures with PBEsol, and then, with r²SCAN, the best at each charge that the defect held. A relaxation stops, often at its first step in the second functional, once it is predicted to gain under 4 meV more in the first or 8 meV in the second, and that gain is counted. One that runs out of steps may have up to 50 meV left. The size correction (after Kumagai and Oba) uses a static permittivity of 36 to 136 by axis. Of three sites it is on the one that is lowest at a charge of +2, by 0.23 and 0.26 eV in PBEsol. Its other charges were started only there, and on another site its levels may differ. Of the twelve sites that O has, only three were calculated.", "VASP then ran DD-RSH-CAM on three of the defect's structures and on the perfect cell, with the atoms held. Those are the states that were stable in r²SCAN or might become so, and the hybrid hasn't tested any other charge. The valence-band top is the perfect cell's highest level, moved by r²SCAN's step from its k-point to the true top, and the gap of 4.4 eV is DD-RSH-CAM's by our DFT code. These values leave out spin–orbit coupling, which narrows the ground state's gap by 0.10 eV. DD-RSH-CAM's share of exact exchange falls from 100% at short range to 17% at long range, which is the inverse of the crystal's electronic permittivity, and is half way between at 0.4 Å. Where a band edge is made of d levels whose shell isn't full, DD-RSH-CAM's gap can be far too wide: by 1 to 3 eV in the monoxides from MnO to NiO (Liu et al., 2020, J. Phys.: Condens. Matter 32, 015502). In our tests it is 0.7 eV too wide in TiO₂, whose shell is empty, and in LiCoO₂, whose cobalt has no moment, it is 6.5 eV where HSE06 gives 4.2.", "As the Fermi level rises through the gap, the defect's charge goes from +2 to 0. (+2/0) lies 3.21 eV above the valence-band top and 1.24 eV below the conduction-band bottom. It takes more than one electron at once (negative U), and there the charge +1 lies 0.11 eV higher. No negative state was found to be stable in the gap.", "Counting from the valence-band top, the study from r²SCAN's energies, in HSE06's gap of 4.0 eV, has (+2/0) at 2.86 eV. That puts (+2/0) 1.11 eV below HSE06's conduction-band bottom.", "At a charge of +2, its nearest Zr (at first 2.04 Å away) moves about 0.25 Å outwards, its nearest Ti (at first 2.12 Å away) moves about 0.1 Å outwards, and its nearest Pb (at first 2.45 Å away) moves about 0.3 Å outwards. At a charge of 0, its nearest Zr (at first 2.04 Å away) moves about 0.2 Å outwards, its nearest Ti (at first 2.12 Å away) moves about 0.15 Å outwards, and its nearest Pb (at first 2.45 Å away) moves about 0.25 Å inwards.", "No run was made at a negative charge, since the search stops where PBEsol shows no level of the defect's own for more electrons, so such a state isn't ruled out.", "Another form of this crystal is 4 meV per atom lower, so this one may be unstable to a distortion that this supercell can't hold."]}, "run_times": {"this_property": ["Our DFT code, r²SCAN DFPT permittivity and Born charges with their ground state (20 atoms, 32 k-points, further k-points of its own for the field's response): 74 s on 16 vCPUs (AMD EPYC).", "Our DFT code, RPA@r²SCAN dielectric matrix at one q-point with its ground state (20 atoms, 4 k-points, 1,174 empty bands, 150 eV screening cutoff): 74 s on 16 vCPUs (AMD EPYC).", "Our DFT code, DD-RSH-CAM single point (20 atoms, 24 k-points): 2.2 min on 16 vCPUs (AMD EPYC).", "Our DFT code, DD-RSH-CAM's screened stand-in single point with band energies (20 atoms, 24 k-points, bands at 3 k-points): 2.9 min on 16 vCPUs (AMD EPYC).", "Our DFT code, r²SCAN single point (20 atoms, 32 k-points): 38 s on 4 vCPUs (Intel Xeon).", "Our DFT code, HSE06 single point with band energies (20 atoms, 24 k-points, bands at 3 k-points): 2.1 min on 16 vCPUs (AMD EPYC).", "Our DFT code, r²SCAN single point with band energies (20 atoms, 75 k-points, bands at 4 k-points): 14 s on 16 vCPUs (AMD EPYC).", "Our DFT code, r²SCAN DFPT Γ-point phonons, permittivity and Born charges with their ground state (20 atoms, 32 k-points, further k-points of its own for the field's response): 1.8 min on 16 vCPUs (AMD EPYC).", "Our DFT code, r²SCAN DFPT Γ-point phonons with their ground state (20 atoms, 140 k-points): 4.0 min on 16 vCPUs (AMD EPYC).", "pydefect, finite-size charge corrections, 10 runs: 2 to 3 s each on 4 vCPUs, summing to 21 s.", "Its runs, timed or not, include those on the perfect crystal, and the semilocal search for the defect's structures."]}}